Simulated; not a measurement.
{"formula": "Ba2(O2)F2", "space_group": "C2/m", "property": "spin–orbit splittings at the band edges", "method": {"name": "r²SCAN with spin–orbit coupling", "program": "dft", "known_error": "In our tests on 11 semiconductors with no atom heavier than tellurium, r²SCAN's split-off energies were typically 5% under the measured ones (in Carrier and Wei, arXiv:cond-mat/0403409), while its gaps are usually too narrow, and its spin splittings have had only one test against measurement (Sakano et al., arXiv:1205.3005)."}, "notes": ["The bands, and so the gap, were made self-consistent with spin–orbit coupling, with no atom moved.", "The crystal has an inversion, which with time reversal keeps every level twofold, so no band's spins are split.", "Coordinates of k are in the reciprocal axes of the conventional cell.", "The remaining notes are on the crystal's structure and ground state.", "The gap in r²SCAN is typically 20 to 30% too narrow, by our tests."], "structure": {"cell": {"a": 7.756, "b": 4.047, "c": 6.93, "beta": 96.12}, "sites": [["Ba", "4i", 0.1385, 0, 0.2334], ["O", "4i", 0.425, 0, 0.0571], ["F", "4i", 0.1713, 0, 0.621]], "relaxed_in": "r²SCAN", "starting_structure": "a calculated one from the Open Quantum Materials Database"}, "values": {"r²SCAN_gap_without_the_coupling_eV": 3.86, "r²SCAN_gap_with_the_coupling_eV": 3.86, "valence_top_at": "zone-boundary point k = (1, 0, 0)", "conduction_bottom_at": "zone-boundary point k = (1, 0, 0)", "valence_spin_splitting_meV": 0, "valence_spin_splitting_coefficient_α_eV_Å": 0, "conduction_spin_splitting_meV": 0, "conduction_spin_splitting_coefficient_α_eV_Å": 0}, "ground_state": {"method": "r²SCAN", "program": "dft", "energy_above_hull_meV_per_atom": 18, "magnetic_order": "none"}, "notes_on_the_results": {"notes": ["Without the coupling, neither edge is a threefold level that lies clear of the other bands, so no split-off energy is given."]}, "run_times": {"this_property": ["r²SCAN+SOC single point with band energies (6 atoms, 96 k-points, with a search for the band edges over many further k-points): 10 s on 16 vCPUs (AMD EPYC)."]}}